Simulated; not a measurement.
{"formula": "Ba3Ag2S4", "space_group": "C2/m", "property": "band gap", "method": {"name": "HSE06, without phonons or spin–orbit coupling, but for the values that name the coupling", "program": "dft", "known_error": "In our tests on 80 compounds of Cu or Ag, HSE06 missed the measured gap by 0.35 eV on average, and was usually too narrow."}, "values": {"band_gap_eV": 2.69, "gap_type": "direct", "valence_top_at": "Γ", "conduction_bottom_at": "Γ", "least_direct_gap_eV": 2.69, "band_gap_with_spin_orbit_eV": 2.68}, "structure": {"cell": {"a": 14.461, "b": 4.246, "c": 9.272, "beta": 124.04}, "sites": [["Ag", "4i", 0.3161, 0, 0.625], ["Ba", "2a", 0, 0, 0], ["Ba", "4i", 0.3662, 0, 0.278], ["S", "4i", 0.0833, 0, 0.4015], ["S", "4i", 0.32, 0, 0.9065]], "relaxed_in": "r²SCAN+rVV10", "starting_structure": "a calculated one from the Alexandria database"}, "ground_state": {"method": "r²SCAN+rVV10", "program": "dft", "energy_above_hull_meV_per_atom": 10, "band_gap_eV": 2.1, "magnetic_order": "none"}, "notes_on_the_results": {"notes": ["The gap with spin–orbit coupling is HSE06's, less the 0.01 eV that the coupling takes from the gap in r²SCAN on this structure."]}, "run_times": {"this_property": ["HSE06 single point with band energies (9 atoms, 54 k-points, bands at 5 k-points): 21 s on 16 vCPUs (AMD EPYC).", "r²SCAN single point, 2 runs (9 atoms): 7 s (48 k-points) and 14 s (189 k-points) on 4 vCPUs (AMD EPYC).", "r²SCAN single point with band energies, 3 runs (9 atoms, 48 k-points): from 7 s (bands at 15 k-points) to 14 s (bands at 89 k-points) on 4 vCPUs (AMD EPYC), summing to 29 s.", "r²SCAN+SOC single point with band energies (9 atoms, 48 k-points, with a search for the band edges over many further k-points): 10 s on 16 vCPUs (AMD EPYC).", "Together these used 12 vCPU-minutes.", "Of these, the runs added for a study of the band edges with spin–orbit coupling (methods run: r²SCAN, r²SCAN+SOC) used 6.0 vCPU-minutes.", "A calculation may also rest on runs that weren't added for it."]}}